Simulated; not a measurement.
{"material": "amorphous Ga₆₆In₂₃Si₁₁ oxide", "family": "amorphous oxide semiconductors", "design": {"base": "Ga", "second": "Si", "second_percent": 11, "third": "In", "third_percent": 23, "fourth": null, "fourth_percent": 0}, "nominal_atomic_percent": {"Ga": 25.83, "In": 9.0, "O": 60.86, "Si": 4.31}, "method": "One cell of this glass, which learned potentials quenched from the melt and DFT then relaxed. One cell's values scatter about the glass's. Springs kept the hot anions from pairing. So fast a quench leaves more disorder than a real glass has, and the composition may really crystallise or unmix. VASP then calculated the cells in r²SCAN+rVV10 at one k-point, without spin. A cell counts as relaxed if no force is over 0.15 eV/Å. A learned potential proposes how the ions follow a strain or a field, and directions in which it slides are pinned. That can leave one cell's modulus a fifth too high. The moduli are Voigt's averages, an upper bound. Neighbours are counted within 1.32 times the cation's usual distance to its three nearest anions, and their means are over the cations. The mean bond length averages each kind of bond's median. The formation energy is from the elements' crystals and molecules, whose runs had their own cutoff and k-meshes, with no correction. The electrons' responses are plain r²SCAN's. The spectrum is of independent electrons on a finer mesh, with the empty bands raised by HSE06's shift. Tauc's line is fitted where α is 30,000 to 200,000 per cm, and no gap is given where it ends well below the cells' lowest transitions. The index is at 633 nm, from ε∞ in a finite field, with that spectrum's dispersion.", "check_against_measurements": {"summary": "Against measurements on dense films and bulk glasses of oxides and oxynitrides, this method's mean error, and its root-mean-square error in a change, were: density 1% low and 5% (45 cases); Young's modulus 18% low and 21% (29 cases); index 1% high and 3% (34 cases); dielectric constant κ 3% low and 37% (76 cases); Tauc gap 13% low and 23% (31 cases, and 1 with no value). Over amorphous materials of all sorts, they were 1% high and 2% for 50 bond lengths, and 1% high and 13% for 53 coordination numbers. No formation energy or thermal conductivity was compared.", "properties": {"density": {"bar": "met", "least_change_taken_as_resolved": "12%"}, "Young's modulus": {"bar": "missed, with an error in a change of 21% (23% among films), against a bar of 11% and 64% for predicting no change", "least_change_taken_as_resolved": "26%"}, "refractive index": {"bar": "missed, with an error in a change of 4.1% among films, against a bar of 3.5% and 19% for predicting no change", "least_change_taken_as_resolved": "7%"}, "dielectric constant κ": {"bar": "missed, with an error in a change of 37% (45% among films), against a bar of 15% and 90% for predicting no change", "least_change_taken_as_resolved": "57%"}, "mean bond length": {"bar": "missed, with an error in a change of 2.7% among films, against a bar of 2% and 22% for predicting no change", "least_change_taken_as_resolved": "4%"}, "mean coordination number": {"bar": "missed, with an error in a change of 13% (15% among films), against a bar of 10% and 69% for predicting no change", "least_change_taken_as_resolved": "17%"}}}, "atoms_in_the_cell": {"Ga": 25, "In": 9, "O": 59, "Si": 4}, "density_g_per_cm3": 5.217, "youngs_modulus_gpa": 104.348, "mean_coordination": 4.763, "mean_bond_length_angstrom": 1.942, "formation_energy_ev_per_atom": -2.061, "static_dielectric_constant": 10.788, "refractive_index": 1.876, "bulk_modulus_gpa": 89.428, "shear_modulus_gpa": 39.964, "electronic_dielectric_constant": 3.409, "hse06_gap_between_levels_at_gamma_ev": 3.212, "failures": [], "structure_from_the_learned_potential": {"cubic_cell_side_angstrom": 10.72, "positions_angstrom": {"Ga": [[10.612, 3.849, 4.933], [4.279, 0.372, 8.096], [5.56, 8.257, 10.136], [5.265, 3.106, 8.685], [3.644, 6.326, 7.722], [5.671, 4.108, 4.053], [1.418, 6.666, 10.381], [7.908, 9.147, 4.144], [6.764, 5.719, 8.368], [1.751, 3.486, 0.21], [8.3, 9.807, 9.542], [9.11, 10.48, 6.53], [6.32, 8.815, 7.118], [0.535, 10.067, 0.314], [3.198, 3.184, 6.015], [10.209, 2.347, 2.074], [0.052, 7.142, 5.19], [10.058, 6.335, 2.698], [1.098, 4.3, 7.881], [4.422, 5.263, 10.562], [6.953, 2.965, 1.544], [4.381, 1.909, 0.427], [9.648, 6.176, 7.874], [7.921, 1.849, 4.382], [2.617, 9.179, 9.325]], "In": [[0.65, 1.037, 8.655], [3.028, 9.079, 5.882], [9.461, 5.107, 0.122], [6.595, 6.51, 2.236], [8.508, 3.044, 7.112], [3.517, 6.3, 4.67], [1.191, 1.102, 5.069], [6.693, 10.283, 1.566], [5.136, 0.637, 4.759]], "O": [[6.144, 7.554, 8.442], [10.299, 7.516, 6.896], [0.299, 5.449, 4.14], [8.171, 3.235, 0.13], [4.45, 9.483, 9.346], [4.998, 1.348, 9.474], [6.948, 8.137, 5.5], [4.347, 7.36, 6.359], [1.933, 7.366, 5.346], [5.145, 3.582, 10.553], [0.025, 0.588, 6.771], [0.261, 2.359, 3.709], [8.402, 5.955, 9.264], [0.067, 7.937, 3.427], [1.278, 3.054, 6.056], [0.364, 5.625, 9.156], [6.428, 5.763, 4.461], [1.905, 0.171, 10.023], [8.376, 2.226, 2.585], [2.656, 4.906, 7.051], [6.156, 2.484, 4.619], [4.883, 5.253, 8.661], [2.616, 5.2, 0.125], [10.141, 1.359, 0.5], [7.762, 5.941, 6.779], [2.463, 8.534, 2.499], [0.156, 3.794, 1.109], [8.865, 6.811, 4.478], [0.082, 6.486, 0.992], [2.635, 10.217, 7.592], [4.198, 2.36, 7.358], [5.491, 6.642, 0.365], [2.754, 7.274, 8.961], [8.81, 3.429, 5.056], [2.794, 2.322, 1.096], [4.291, 9.495, 4.117], [1.462, 2.975, 9.119], [7.183, 8.929, 10.672], [7.736, 0.677, 10.431], [7.376, 8.452, 2.571], [9.39, 9.73, 4.921], [1.499, 8.491, 10.641], [5.774, 1.497, 1.589], [8.0, 1.211, 6.165], [8.493, 5.645, 1.941], [5.218, 10.263, 6.664], [4.825, 9.279, 1.451], [6.872, 3.778, 8.106], [3.957, 4.321, 4.691], [1.512, 9.892, 4.511], [5.995, 4.357, 2.266], [4.536, 7.093, 3.011], [10.138, 4.502, 7.056], [0.395, 10.209, 2.113], [9.407, 2.073, 8.805], [3.267, 1.511, 5.038], [6.993, 0.095, 3.771], [7.942, 9.636, 7.743], [10.099, 9.987, 9.565]], "Si": [[4.061, 8.65, 2.717], [7.534, 6.575, 5.328], [8.856, 1.833, 10.312], [1.09, 9.156, 3.11]]}}, "structure_relaxed_by_dft": {"cubic_cell_side_angstrom": 10.685, "positions_angstrom": {"Ga": [[10.574, 3.864, 4.957], [4.25, 0.399, 8.031], [5.518, 8.236, 10.146], [5.256, 3.088, 8.683], [3.677, 6.312, 7.729], [5.653, 4.087, 4.04], [1.43, 6.66, 10.361], [7.898, 9.108, 4.134], [6.749, 5.684, 8.38], [1.74, 3.471, 0.241], [8.255, 9.777, 9.473], [9.067, 10.399, 6.516], [6.198, 8.72, 7.078], [0.503, 10.1, 0.301], [3.191, 3.162, 5.981], [10.141, 2.333, 2.078], [0.057, 7.175, 5.194], [10.052, 6.297, 2.713], [1.121, 4.298, 7.852], [4.427, 5.199, 10.6], [6.867, 2.946, 1.473], [4.326, 1.833, 0.441], [9.625, 6.183, 7.855], [7.901, 1.839, 4.359], [2.604, 9.177, 9.304]], "In": [[0.696, 1.048, 8.582], [3.057, 9.092, 5.853], [9.427, 5.099, 0.139], [6.589, 6.475, 2.243], [8.481, 3.035, 7.072], [3.477, 6.276, 4.671], [1.16, 1.089, 5.043], [6.704, 10.235, 1.56], [5.11, 0.641, 4.675]], "O": [[6.077, 7.483, 8.443], [10.224, 7.569, 6.89], [0.358, 5.448, 4.156], [8.149, 3.239, 0.111], [4.448, 9.454, 9.261], [4.97, 1.325, 9.449], [6.931, 8.1, 5.473], [4.375, 7.356, 6.349], [1.938, 7.379, 5.376], [5.177, 3.518, 10.59], [0.014, 0.566, 6.736], [0.227, 2.361, 3.719], [8.385, 5.959, 9.259], [0.081, 7.924, 3.41], [1.276, 3.024, 6.076], [0.384, 5.619, 9.117], [6.409, 5.738, 4.458], [1.924, 0.217, 10.01], [8.307, 2.214, 2.548], [2.675, 4.914, 7.005], [6.133, 2.471, 4.635], [4.857, 5.167, 8.678], [2.614, 5.178, 0.166], [10.107, 1.346, 0.488], [7.745, 5.914, 6.777], [2.449, 8.523, 2.437], [0.137, 3.781, 1.119], [8.859, 6.773, 4.474], [0.091, 6.474, 0.999], [2.583, 10.218, 7.568], [4.194, 2.346, 7.33], [5.506, 6.592, 0.378], [2.779, 7.256, 8.974], [8.757, 3.448, 5.024], [2.767, 2.303, 1.154], [4.297, 9.467, 4.038], [1.498, 2.975, 9.099], [7.18, 8.886, 10.638], [7.698, 0.695, 10.361], [7.367, 8.408, 2.557], [9.401, 9.695, 4.885], [1.442, 8.496, 10.594], [5.722, 1.437, 1.614], [7.986, 1.196, 6.144], [8.477, 5.601, 1.964], [5.134, 10.206, 6.581], [4.828, 9.192, 1.372], [6.872, 3.751, 8.108], [3.929, 4.302, 4.656], [1.544, 9.863, 4.482], [5.954, 4.348, 2.253], [4.497, 7.045, 2.993], [10.122, 4.517, 7.002], [0.379, 10.218, 2.116], [9.416, 2.102, 8.755], [3.242, 1.492, 5.001], [6.99, 0.087, 3.752], [7.837, 9.58, 7.693], [10.061, 9.987, 9.481]], "Si": [[4.048, 8.599, 2.661], [7.521, 6.542, 5.321], [8.835, 1.842, 10.247], [1.092, 9.147, 3.084]]}}, "run_times": ["melt and quench on the learned potential PET-MAD-S 1.6 (with VASP's single points, to correct its pressure), 6 runs (97 to 100 atoms): 1,640 to 4,463 s each on 16 vCPUs (AMD EPYC, Intel Xeon).", "r²SCAN+rVV10 relaxation in VASP, 6 runs (97 to 100 atoms): 709 to 7,158 s each on 16 vCPUs (AMD EPYC, Intel Xeon).", "r²SCAN response to a field in VASP, 4 runs (97 to 100 atoms): 1,266 to 3,177 s each on 16 vCPUs (AMD EPYC, Intel Xeon).", "r²SCAN+rVV10 force constants in VASP, 4 runs (97 to 100 atoms): 1,753 to 2,754 s each on 16 vCPUs (AMD EPYC).", "r²SCAN+rVV10 elastic constants in VASP, 6 runs (97 to 100 atoms): 2,399 to 3,084 s each on 16 vCPUs (AMD EPYC, Intel Xeon).", "HSE06 levels in VASP, 4 runs (97 to 100 atoms): 277 to 437 s each on 16 vCPUs (AMD EPYC).", "r²SCAN optical spectrum in VASP, 4 runs (97 to 100 atoms): 1,349 to 6,411 s each on 16 vCPUs (AMD EPYC, Intel Xeon)."]}